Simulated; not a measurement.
{"formula": "La5RuPt2", "space_group": "C2/m", "property": "optical response and colour of a metal", "method": {"name": "r²SCAN", "program": "dft", "known_error": "In our tests on 21 metals, its reflectance near 633 nm missed the measured one by 4 percentage points in the median, but by 19 to 28 in copper, TiN and AuAl₂, and in an earlier test by 38 in VN."}, "notes": ["The spectrum is that of independent particles, without local fields or spin–orbit coupling. The free electrons' damping isn't calculated, but taken as 0.1 eV. The transitions between bands are smeared by 0.1 eV, and their lifetimes, which would smooth peaks and dips, are left out.", "A reflectance is a flat surface's at normal incidence, and the colour is that of its mirror reflection in daylight. They and ε are means over polarisations. The film is free-standing and has that mean ε, and the sunlight is AM1.5G. The sphere is far smaller than the wavelength, and a value for a range is a mean over photon energy.", "r²SCAN misplaces the f levels of La, so the transitions from or to them are unreliable.", "The lowest plasmon is taken as the first energy at which ε₁ rises through zero with an ε₂ under 2, or under 5 if that zero is sharp. The strongest peak of energy loss can lie far higher. Over 8 eV ε₁ often grazes zero, so the plasmon can be many eV wide, and another zero could have counted. Its energy hasn't been tested against measurement."], "caution": "The crystal's structure or ground state is in some doubt; see the notes after the results.", "values": {"unscreened_plasma_energy_of_free_electrons_eV": 2.75, "least_unscreened_plasma_energy_over_polarisations_eV": 2.5, "polarisation_of_plasmon_and_onset": "in the direction in which the crystal conducts best", "lowest_plasmon_eV": 10.6, "interband_onset_eV": null, "reflectance_percent": {"450 nm": 46, "550 nm": 50, "633 nm": 55, "650 nm": 56}, "permittivity_at_633_nm": {"ε1": -3.7, "ε2": 16}, "interband_ε2": {"0.5 eV": 70, "0.75 eV": 43, "1 eV": 34, "1.25 eV": 29, "1.5 eV": 23, "2 eV": 15, "3 eV": 11, "5 eV": 6.1}, "plasmonic_quality_−ε1/ε2_at_633_nm": 0.23, "colour_CIELAB": {"L*": 76, "a*": 2, "b*": 4, "C*": 5}, "sunlight_absorbed_by_an_opaque_piece_percent": 43, "daylight_through_a_10_nm_film_percent": 31, "width_of_hyperbolic_range_eV": 0.0, "absorption_of_a_small_sphere_in_water_um2_per_um3": {"400 to 700 nm": 20, "700 to 1350 nm": 5.7}, "mean_interband_ε2_from_800_to_2500_nm": 37}, "structure": {"cell": {"a": 13.139, "b": 5.901, "c": 9.209, "beta": 133.28}, "sites": [["La", "2a", 0, 0, 0], ["La", "4i", 0.2224, 0, 0.6258], ["La", "4i", 0.4156, 0, 0.2084], ["Ru", "2b", 0, 0.5, 0], ["Pt", "4i", 0.3019, 0, 0.391]], "relaxed_in": "r²SCAN", "starting_structure": "a calculated one from the Alexandria database"}, "ground_state": {"method": "r²SCAN", "program": "dft", "energy_above_hull_meV_per_atom": 56, "magnetic_order": "none"}, "notes_on_the_results": {"notes": ["The free electrons' plasma energy is 2.75 eV (3.0 along b, 2.7 at 23° from a and 2.5 at 67° from c). The plasmon is given for light polarised in the direction in which the crystal conducts best. That polarisation's ε₁ first rises through zero at 2.79 eV, but with an ε₂ of 9.5 that is too damped to count as a plasmon. The lowest zero that is sharp, or has little loss, is the plasmon at 10.60 eV.", "Up to 8 eV, the mean ε₂ of the transitions between bands has a local peak of 10 at 4.4 eV. For light polarised in the direction in which the crystal conducts best, the ε₂ of the transitions between bands is already over 1 at 0.3 eV, the lowest energy that is looked at, so no onset is given. A clear window, in which it stays under 1 just above the plasmon, is looked for only where the plasmon lies under 5 eV.", "At 633 nm, depending on the polarisation, the reflectance runs from 54 to 56%, a contrast of 2 points.", "The absorption of a small sphere of it in water has no strong, clear peak between 0.5 and 5 eV, but rises to 87 μm² per μm³ by 5 eV. The sphere's plasmon needs ε₁ near −3.5 and a small ε₂.", "From 2.80 eV to 4.39 eV, ε₁ is negative for one polarisation and positive for another, and that is the widest of several such stretches. But to count as hyperbolic it has to be larger in size than ε₂ in both, and no such range is 0.05 eV wide. Within that stretch it comes nearest at 4.03 eV, where ε is −1.2 + 8.3i along b and 1.2 + 8.6i at 63° from a.", "The remaining notes are on the crystal's structure and ground state.", "The crystal lies 56 meV per atom above another structure of this formula, one built by analogy with a form of La₅RuSb₂, in space group Pnma."]}, "run_times": {"this_property": ["r²SCAN single point with independent-particle optics (8 atoms, 256 k-points, 128-point k-mesh for the optics, 200 bands, k·p interpolation between the k-points): 4.3 min on 4 vCPUs (Intel Xeon)."]}}